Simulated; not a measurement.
{"formula": "Ca3Mg2Cu2Sb4", "space_group": "P-3m1", "property": "surface energy and band edges", "of": {"face": "(1 0 -1 0)", "terminations": ["Cu (out of MgCuSb2), with Sb (out of MgCuSb2) at 1.30 Å, 2 Ca (out of 3 Ca) at 2.60 Å and MgCuSb2 at 3.90 Å beneath it as cut", "Ca (out of 3 Ca), with MgCuSb (out of MgCuSb2) at 1.30 Å, MgSb2 (out of MgCuSb2) at 2.60 Å and 3 Ca at 3.90 Å beneath it as cut"]}, "method": {"name": "r²SCAN+rVV10 on a slab", "program": "dft"}, "notes": ["The cut isn't flat, but goes round some atoms.", "The slab's two sides differ, so its energy and stress are their means, and any pair of numbers is in the order of the terminations.", "The slab is bare and stoichiometric. A learned potential (PET-OMat) chose its cut.", "The values leave out spin–orbit coupling.", "The remaining notes are on the crystal's structure and ground state.", "With spin–orbit coupling a gap in r²SCAN+rVV10 is usually too narrow, so it needn't be nearer the real one than the gap without."], "caution": "Some of these results are doubtful; see the notes after them.", "values": {"mean_surface_energy_J_per_m2": null, "ionisation_energy_eV": null, "electron_affinity_eV": null}, "structure": {"cell": {"a": 4.508, "c": 15.697}, "sites": [["Ca", "1a", 0, 0, 0], ["Ca", "2c", 0, 0, 0.2564], ["Mg", "2d", "1/3", "2/3", 0.4381], ["Cu", "2d", "1/3", "2/3", 0.8702], ["Sb", "2d", "1/3", "2/3", 0.1278], ["Sb", "2d", "1/3", "2/3", 0.6244]], "relaxed_in": "r²SCAN+rVV10", "starting_structure": "a calculated one from the Alexandria database", "slab": {"atoms": 55, "thickness_A": 19.5, "surface_cell": {"a": 4.51, "b": 15.7, "gamma": 90.0}}}, "ground_state": {"method": "r²SCAN+rVV10", "program": "dft", "energy_above_hull_meV_per_atom": 13, "magnetic_order": "none"}, "notes_on_the_results": {"notes": ["As cut, the slab seems to have an electric field inside, from a polar cut or from charge that passes between its sides, and it wasn't relaxed. Another termination of this face needn't have one. Such a field tilts a slab's levels, and makes its energy depend on its thickness. So its figures are unreliable, and none is given as a value.", "The cut breaks 9.9 Ca–Sb (3.21 to 3.29 Å), 2.8 Cu–Sb (2.60 Å) and 2.8 Mg–Sb (2.78 Å) bonds per nm², besides 9.9 Ca–Cu (3.27 to 3.31 Å) and 1.4 Mg–Mg (3.25 Å) contacts, for the two new faces together.", "The remaining notes are on the crystal's structure and ground state.", "In r²SCAN+rVV10, a gap as narrow as this crystal's is often half the real one, or less."], "on_the_method": {"known_error": "None applies, since it gives no value."}}, "run_times": {"this_property": ["The learned potential PET-OMat, first guess at the structure, which DFT may not use (11 atoms): 9 s on 4 vCPUs (Intel Xeon).", "The learned potential PET-OMat, screening and relaxations of candidate slabs, 3 runs (at most 128 atoms): from 72 s (1 face) to 5.1 min (14 faces) on 16 vCPUs, summing to 9.3 min.", "r²SCAN+rVV10 relaxation in a fixed cell (11 atoms, 25 k-points, cell with vacuum, 4 steps): 23 s on 4 vCPUs (Intel Xeon).", "r²SCAN+rVV10 relaxation in a fixed cell, 5 runs (cell with vacuum): from 12 s (22 atoms, 25 k-points, 2 steps) to 3.6 min (110 atoms, 6 k-points, 8 steps) on 16 vCPUs, summing to 8.7 min.", "r²SCAN+rVV10 single point, 5 runs (11 atoms): from 9 s (16 k-points, cell with vacuum) to 42 s (126 k-points) on 4 vCPUs (Intel Xeon), summing to 2.1 min.", "r²SCAN+rVV10 single point, 11 runs: from 12 s (22 atoms, 49 k-points, cell with vacuum) to 4.7 min (55 atoms, 48 k-points, cell with vacuum) on 16 vCPUs, summing to 17 min.", "r²SCAN+rVV10 single point with band energies, 3 runs (cell with vacuum): from 15 s (22 atoms, 49 k-points, bands at 12 k-points) to 9.6 min (110 atoms, 8 k-points, bands at 14 k-points) on 16 vCPUs, summing to 11 min.", "r²SCAN+rVV10 single point with band energies, 2 runs (11 atoms, bands at 1 k-point): 17 s (72 k-points) and 19 s (98 k-points) on 4 vCPUs (Intel Xeon).", "HSE06 single point (11 atoms, 72 k-points): 25 s on 16 vCPUs (AMD EPYC).", "HSE06 single point, 3 runs (cell with vacuum): from 14 s (11 atoms, 16 k-points) to 8.6 min (66 atoms, 4 k-points) on 16 vCPUs (Intel Xeon), summing to 12 min.", "Together these used 16 vCPU-hours.", "These runs were for 4 cuts of its faces together."]}}